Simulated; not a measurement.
{"property": "capture of carriers at a defect's level", "host": "monoclinic HfO₂", "formula": "HfO2", "space_group": "P2_1/c", "defect": "Ba on a site of Hf next to C on a site of O", "symbol": "Ba_Hf–C_O", "level": "(-2/-3)", "lies_on": "site 1 of O's 2 kinds (4 Hf at a mean 2.20 Å in the crystal)", "method": "Every value is calculated by DFT, and not measured, in our plane-wave PAW DFT code. Each is under its method's name: the screened hybrid HSE06; DD-r²SCAN, which is r²SCAN with a share of 1/ε∞ = 0.22 of unscreened exact exchange; the middle-range hybrid HISS; or plain r²SCAN, whose gap is too narrow. The cell has 144 sites, on r²SCAN's lattice, with one mean-value k-point and smooth cutoffs centred on 510 eV (HSE06 and HISS) and 540 eV (DD-r²SCAN and r²SCAN). Each charge's start came from a search of many sites, shapes and spins in r²SCAN and HSE06, on an earlier build. HSE06 relaxed those starts. To find two states that a downhill path joins, one charge's structure is then given the other charge and relaxed. Each method relaxed both states at those spins, and followed each along the line through the minima, with closed shells kept unpolarised. Lower electronic states were searched for at both minima's structures, and not at the other points. The points take a looser SCF tolerance than the default, which moved a test's energy by under 0.2 meV. Where the carrier leaves its orbital on the defect, the difference of the two curves is extended as a straight line. Levels have Kumagai and Oba's correction (Phys. Rev. B 89, 195205), and count from that method's own band edges. The ions beyond the cell are added, as a second vibration that a point charge displaces, to the relaxation energies, Huang–Rhys factors, light, barriers and cross-sections. Cross-sections follow Alkauskas, Yan and Van de Walle (Phys. Rev. B 90, 075202), on each method's anharmonic curves. All take HSE06's electron–phonon coupling with the bands within 26 meV of the edge, uncorrected for the cell's charge, and a point charge's Sommerfeld factor at HSE06's harmonic mean mass. That analysis is by our own code. There is no spin–orbit coupling, dispersion term, vibrational entropy or narrowing of the gap by vibrations.", "lab_check": {"result": "This kind missed most of the marks that were set before it was compared with measurements. Only its levels passed. The figures are HSE06's, mostly for Si, Ge and GaN, and no gate oxide or silicon nitride was checked.", "levels": "Passed in HSE06 and DD-r²SCAN, and missed in the other two. 55 of 57 were found, and missed by 0.13 eV on average (10% of the gap), and by up to 0.67. DD-r²SCAN's missed by 0.13, HISS's by 0.18 and r²SCAN's by 0.28. Differences within a host missed by 0.14 eV, which is 90% of their mean size, though those over 0.2 eV had the right sign in 93% of pairs. The only three in oxides (Ga₂O₃ and ZnO) were all about 0.4 eV too shallow (34 to 71% of their depth). HSE06's gaps of GaN and AlN are 8% too narrow, and the other hybrids' 5 to 16% too wide. Oxides' gaps may be further off.", "relaxation_energies": "Missed. 20 were too large by 0.17 eV on average (53% of the measured mean), as an offset and not a factor, and the other hybrids' were larger still. In GaN about 0.07 eV of that comes from how the measured ones are defined. Changes within a host were good to 28%, and those over 0.1 eV had the right sign in 96% of pairs. Ten phonon energies were 37% too low, largely as they leave out the ions beyond the cell.", "light": "Missed. All 16 energies were too low, by 0.45 eV on average (17%; DD-r²SCAN's missed by 12% and HISS's by 11%) and by up to 1.3 in ZnO, though changes over 0.2 eV within a host all had the right sign. Ten widths in GaN were within 11% on average, but their order was unreliable.", "cross_sections": "Missed badly. 30 of 44 got a value. The 16 that release under three times their relaxation energy were off by a median factor of 10, and by up to 10⁵. The other 14 were off by a median factor of about 6,000, and by up to 10¹⁰ or more, nearly all too low, as were all 7 at attractive centres.", "barriers": "Missed. The cross-sections' own had a value for only 11, which missed by 0.02 eV on average, or as much as their size. Of the 16 classical barriers on the curves, 8 were under 0.1 eV, and the rest were 0.12 to 2.3 eV. So a high barrier or a small cross-section here doesn't show that the real capture is slow."}, "known_error": "A random sample, of 69 levels of 25 defects, was repeated in HSE06 in a cell about twice as large, at one k-point. In gaps over 2 eV the levels moved by 0.3% of the gap on average, the relaxation energies by 1.5% of their mean and the barriers by 5% of theirs. In narrower gaps those were 1.3%, 7% and 27%, the last mostly in a few cases. Cross-sections typically moved under twofold, but at worst by over 10⁵ (in Ge). By the later, fuller set of those repeats, about one in nine distances between the minima, and one in seven Huang–Rhys factors, moved by 10% or more. Searching 26 crossings in all coordinates changed their barriers by about 20% of their mean, and lowered 5 by over 0.1 eV. In a small cell, VASP's HSE06 repeated 172 sums of the two relaxation energies to 0.3% of their mean in the wider gaps, and to 0.5% in the narrower. In one more it ended in another electronic state, and was 55% higher. A barrier that rests on an extended curve is rough. Searching 61 defects again, with three times the random moves, found a lower state at 7 of their 183 stable charges (4%).", "definitions": "Q is the mass-weighted distance along the straight line from the higher charge's minimum (x = 0) to the lower's (x = 1). A charge's relaxation energy is its energy at the other's structure above its own minimum. Its phonon energy is from the cell's curvature along Q about that minimum, and its Huang–Rhys factor counts the phonons in its relaxation. A barrier on the curves is the least classical energy at which the two states meet, with the carrier at its band's edge. Tunnelling or a crossing off the line can make a real activation energy far lower, and a repulsive centre's field adds to it. Marcus's is (released − λ)²/4λ, for the mean relaxation energy λ, where the two are within twofold. A capture is inverted if it releases more than the final charge's relaxation energy. Light's energies are vertical ones, between the level and that band's edge. They're given where they lie in the gap and both charges keep the carrier on the defect, and don't show that it glows. A width is at half height, for a Gaussian. It takes one vibration along the line for all those in the cell, and so is narrower than they would give wherever soft and stiff ones both take part. A cross-section is for direct capture by many phonons alone, into one final structure, and is the coefficient over √(3kT/m), with the density-of-states mass. It leaves out capture through excited or hydrogen-like states, other vibrations, Auger capture and light, so a real one can be far larger. The carrier is taken to be in its band, though many oxides trap holes by themselves. A host's atom between the sites, with an empty site beside it, has sometimes just swung aside by about 1 Å, with its bonds whole. A small v is a vacancy.", "notes_with_values_in_HSE06_unless_they_name_another_method": ["In this host HSE06 traps a hole with no defect, about 0.11 eV from its band's edge. So a defect binds one only by as much as its level is deeper than that.", "Some of these results are doubtful; see the notes after them."], "band_gap_eV": {"HSE06": 5.72, "DD-r²SCAN": 6.58, "HISS": 6.58, "r²SCAN": 4.59}, "level_above_valence_band_eV": {"HSE06": 3.23, "DD-r²SCAN": 3.55, "HISS": 3.83, "r²SCAN": 2.38}, "distance_between_the_minima_u½Å": {"HSE06": 3.43, "DD-r²SCAN": 3.56, "HISS": 3.43, "r²SCAN": 3.55}, "longest_move_of_an_atom_Å": {"HSE06": 0.19, "DD-r²SCAN": 0.19, "HISS": 0.18, "r²SCAN": 0.21}, "part_of_each_relaxation_energy_from_ions_beyond_the_cell_eV": 0.28, "states": [{"charge": -2, "net_spin_μB": 0, "structure_in_HSE06": "One C lies on a 4-fold site of O, with 1 Ba at 2.18 Å, 3 Hf at 2.25 to 2.30 Å and 3 O at 2.61 to 2.84 Å. One Ba lies on a 7-fold site of Hf, with 1 C at 2.18 Å and 6 O at 2.32 to 2.56 Å. Those two atoms are 2.18 Å apart.", "relaxation_energy_eV": {"HSE06": 1.03, "DD-r²SCAN": 1.05, "HISS": 1.07, "r²SCAN": 0.94}, "phonon_energy_meV": {"HSE06": 24, "DD-r²SCAN": 24, "HISS": 25, "r²SCAN": 23}, "Huang_Rhys_factor": {"HSE06": 34.0, "DD-r²SCAN": 36.0, "HISS": 36.0, "r²SCAN": 32.0}}, {"charge": -3, "net_spin_μB": 1, "structure_in_HSE06": "One C lies on a 4-fold site of O, with 3 Hf at 2.14 to 2.20 Å, 1 Ba at 2.45 Å and 2 O at 2.63 to 2.65 Å. One Ba lies on a 7-fold site of Hf, with 6 O at 2.35 to 2.58 Å and 1 C at 2.45 Å. Those two atoms are 2.45 Å apart.", "relaxation_energy_eV": {"HSE06": 1.14, "DD-r²SCAN": 1.17, "HISS": 1.16, "r²SCAN": 1.09}, "phonon_energy_meV": {"HSE06": 24, "DD-r²SCAN": 23, "HISS": 24, "r²SCAN": 22}, "Huang_Rhys_factor": {"HSE06": 39.0, "DD-r²SCAN": 41.0, "HISS": 39.0, "r²SCAN": 40.0}}], "electron_capture": {"reaction": "Ba_Hf–C_O(-2) + e⁻ → Ba_Hf–C_O(-3)", "centre": "repulsive", "energy_released_eV": {"HSE06": 2.49, "DD-r²SCAN": 3.03, "HISS": 2.75, "r²SCAN": 2.21}, "Marcus's_barrier_eV": {"HSE06": 0.45, "DD-r²SCAN": 0.83, "HISS": 0.6, "r²SCAN": 0.35}, "emitted_light_eV": {"HSE06": 1.35, "DD-r²SCAN": 1.86, "HISS": 1.59, "r²SCAN": 1.12}, "its_width_at_0_K_eV": {"HSE06": 0.51, "DD-r²SCAN": 0.51, "HISS": 0.51, "r²SCAN": 0.5}, "absorbed_light_that_frees_the_carrier_eV": {"HSE06": 3.51, "DD-r²SCAN": 4.07, "HISS": 3.82, "r²SCAN": 3.15}, "direct_multiphonon_cross_section_at_300_K_cm²": {"HSE06": 3.6e-23, "DD-r²SCAN": "under 1e-24", "HISS": 1.5e-24, "r²SCAN": 5.3e-22}, "in_HSE06": {"coupling_eV_per_u½Å": 0.0083, "coupling_taken_at": "Ba_Hf–C_O(-3)", "Sommerfeld_factor_at_300_K": 0.00016, "coefficient_at_300_K_cm³_per_s": 3.4e-16, "cross_section_cm²": {"150 K": "under 1e-24", "450 K": 8.6e-22}, "its_activation_energy_near_300_K_eV": 0.2}}, "hole_capture": {"reaction": "Ba_Hf–C_O(-3) + h⁺ → Ba_Hf–C_O(-2)", "centre": "attractive", "energy_released_eV": {"HSE06": 3.23, "DD-r²SCAN": 3.55, "HISS": 3.83, "r²SCAN": 2.38}, "Marcus's_barrier_eV": {"HSE06": 1.07, "DD-r²SCAN": 1.35, "HISS": 1.64, "r²SCAN": 0.46}, "emitted_light_eV": {"HSE06": 2.21, "DD-r²SCAN": 2.51, "HISS": 2.75, "r²SCAN": 1.44}, "its_width_at_0_K_eV": {"HSE06": 0.46, "DD-r²SCAN": 0.46, "HISS": 0.48, "r²SCAN": 0.44}, "absorbed_light_that_frees_the_carrier_eV": {"HSE06": 4.37, "DD-r²SCAN": 4.72, "HISS": 4.98, "r²SCAN": 3.47}, "doubts_on_the_cross_section": "In HSE06 the capture releases over three times its relaxation energy, where one vibration gives far too little, and other routes usually take over. An attractive centre often captures much faster through its hydrogen-like states.", "direct_multiphonon_cross_section_at_300_K_cm²": {"HSE06": "under 1e-24", "DD-r²SCAN": "under 1e-24", "HISS": "under 1e-24", "r²SCAN": 7e-19}, "in_HSE06": {"coupling_eV_per_u½Å": 0.024, "coupling_taken_at": "Ba_Hf–C_O(-2)", "Sommerfeld_factor_at_300_K": 45.0}}, "agreement_between_methods": {"the_level_lies": {"in the gap's upper half": "HSE06, DD-r²SCAN, HISS and r²SCAN"}, "the_lower_barrier_on_the_curves_is": {"the electron's": "HSE06, DD-r²SCAN, HISS and r²SCAN"}, "the_electron's_capture_is": {"inverted": "HSE06, DD-r²SCAN, HISS and r²SCAN"}, "the_hole's_capture_is": {"inverted": "HSE06, DD-r²SCAN, HISS and r²SCAN"}, "range_of_λ_among_the_hybrids_as_percent_of_its_mean": 3}, "atoms_in_HSE06": {"orbital_that_takes_the_carrier": "By Löwdin's projections at x = 0.5 and one k-point, which can make like atoms differ, it has 56% on C1 (mostly p), 11% on Ba1 (mostly p), 7% on Hf1 (mostly d) and 5% on Hf3 (mostly d), and 1% on the half of the atoms that is furthest from the defect.", "bonds_and_near_distances_that_change_most_Å_from_-2_to_-3": ["C1–Ba1 2.177 → 2.448", "Hf1–C1 2.253 → 2.144", "Hf3–C1 2.299 → 2.197", "Hf2–C1 2.269 → 2.180", "Hf1–O9 2.133 → 2.214", "Hf4–O10 2.332 → 2.411"], "columns": "atom | place at x = 0, in Å from the defect's middle | move to x = 1, in Å | moments at x = 0 and 1, in μB | Bader charges likewise", "nearest_atoms": ["C1 | -0.79 0.58 0.48 | -0.06 0.06 0.04 | 0.00 0.53 | -1.22 -1.59", "Ba1 | 0.79 -0.58 -0.48 | 0.11 -0.10 -0.12 | 0.00 0.12 | 1.53 1.50", "Hf1 | -1.36 2.09 -1.09 | 0.02 -0.05 0.06 | 0.00 0.08 | 2.68 2.63", "Hf2 | -1.84 -1.04 1.67 | 0.03 0.07 -0.04 | 0.00 0.05 | 2.69 2.65", "Hf3 | 0.46 1.63 2.11 | -0.05 -0.04 -0.05 | 0.00 0.07 | 2.67 2.62", "O1 | 2.85 -1.62 -0.26 | 0.17 0.02 0.02 | 0.00 0.01 | -1.32 -1.34", "O2 | 2.06 1.22 -1.37 | -0.01 0.04 0.02 | 0.00 0.00 | -1.33 -1.33", "O3 | 0.04 -2.20 -2.17 | -0.05 -0.04 -0.05 | 0.00 0.00 | -1.39 -1.39", "O4 | 1.76 0.18 1.65 | 0.00 -0.02 -0.02 | 0.00 0.00 | -1.34 -1.34", "O5 | -0.48 -2.35 0.74 | 0.00 0.01 -0.02 | 0.00 0.01 | -1.38 -1.38", "O6 | -0.38 0.62 -2.42 | -0.01 -0.01 -0.01 | 0.00 0.01 | -1.40 -1.39", "O7 | -1.18 0.50 3.06 | -0.01 -0.01 0.07 | 0.00 0.02 | -1.40 -1.41", "O8 | -0.22 3.14 0.63 | 0.04 0.06 0.00 | 0.00 0.03 | -1.41 -1.41", "Hf4 | 3.78 -3.16 -1.02 | 0.02 -0.02 0.00 | 0.00 0.00 | 2.75 2.74", "O9 | -2.15 2.74 -2.96 | 0.00 0.00 0.00 | 0.00 0.00 | -1.36 -1.36", "O10 | 5.05 -2.12 0.64 | 0.10 -0.01 0.03 | 0.00 0.00 | -1.41 -1.40"]}, "curves_in_HSE06": {"columns": "x | Q in u½Å | the cell's energy in eV above its own minimum, of Ba_Hf–C_O(-2) | of Ba_Hf–C_O(-3). Brackets mark a point that the curve leaves out, as one charge's electrons are changing their state there or before it, and a dash one that wasn't obtained.", "points": ["-1.53 | -5.25 | 2.649 | –", "-1.18 | -4.04 | 1.437 | (4.337)", "-0.81 | -2.78 | 0.628 | 3.029", "-0.42 | -1.44 | 0.157 | 1.798", "0.00 | 0.00 | 0.000 | 0.857", "0.25 | 0.86 | 0.050 | 0.472", "0.50 | 1.72 | 0.195 | 0.205", "0.75 | 2.57 | 0.428 | 0.050", "1.00 | 3.43 | 0.742 | 0.000", "1.41 | 4.85 | 1.432 | 0.134", "1.88 | 6.46 | 2.446 | 0.594", "2.36 | 8.10 | 3.716 | 1.398", "2.86 | 9.81 | (5.287) | 2.602"]}, "host_crystal": {"primitive_cell_Å": ["5.1136 0.0000 -0.0068", "0.0000 5.1816 0.0000", "-0.8647 0.0000 5.2237"], "supercell_matrix": [[-1, 2, -1], [1, 2, 1], [2, -1, -1]], "nearest_image_Å": 12.4, "means_over_directions_in_r²SCAN": {"optical_permittivity": 4.55, "static_permittivity": 17.6, "mean_longitudinal_optical_phonon_meV": 83}, "masses_of_one_band_and_valley_in_HSE06": {"electron": {"density_of_states": 1.6, "harmonic_mean": 1.3}, "hole": {"density_of_states": 3.1, "harmonic_mean": 2.7}}}, "notes_on_the_results": {"notes_with_values_in_HSE06_unless_they_name_another_method": ["This Ba_Hf–C_O(-2) lies 2.36 eV above the lowest that was found at that charge, which is no longer the defect as it's named. The level between the two charges' lowest states is at 5.59 eV from the valence band's edge.", "At its own structure Ba_Hf–C_O(-2) has a lower electronic state than the one whose values are given: by 0.05 eV in DD-r²SCAN (net spin 0 μB) and 0.02 eV in r²SCAN (net spin 0 μB).", "At the other charge's structure Ba_Hf–C_O(-2) has a lower electronic state than the one whose values are given: by 0.21 eV in HSE06 (net spin 2 μB), 0.39 eV in DD-r²SCAN (net spin 2 μB), 0.31 eV in HISS (net spin 2 μB) and 0.29 eV in r²SCAN (net spin 0 μB).", "Ba_Hf–C_O(-3) is never the lowest charge if another defect of the same atoms counts at -2 (a negative U), by at least 0.68 eV: -2 and -4 are equal at 4.91 eV from the valence band's edge.", "In the search for starts this pair at -3 lay above its separated parts at every Fermi level, so there it isn't bound, and would last only while they can't move."]}, "run_times": ["HSE06 relaxation and search for lower electronic states in our DFT code, 4 runs (144 atoms): 30 to 52 s each on one H100.", "HSE06 in our DFT code: both charges' relaxations, the points of both curves, and the searches for lower electronic states (144 atoms): 306 s on one H100.", "HSE06 relaxation of the perfect supercell, and band edges in the primitive cell, in our DFT code (144 atoms): 19 s on one H200.", "HSE06 electron–phonon couplings with the band edges in our DFT code (144 atoms): 168 s on one H100.", "DD-r²SCAN in our DFT code: both charges' relaxations, the points of both curves, and the searches for lower electronic states (144 atoms): 651 s on one H100.", "DD-r²SCAN relaxation of the perfect supercell, and band edges in the primitive cell, in our DFT code (144 atoms): 17 s on one H200.", "HISS in our DFT code: both charges' relaxations, the points of both curves, and the searches for lower electronic states (144 atoms): 433 s on one H100.", "HISS relaxation of the perfect supercell, and band edges in the primitive cell, in our DFT code (144 atoms): 49 s on one H200.", "r²SCAN in our DFT code: both charges' relaxations, the points of both curves, and the searches for lower electronic states (144 atoms): 3,080 s on 32 vCPUs (Intel Xeon 6975P-C).", "r²SCAN relaxation of the perfect supercell, and band edges in the primitive cell, in our DFT code (144 atoms): 20 s on 32 vCPUs (AMD EPYC)."]}